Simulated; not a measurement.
{"material": "amorphous Ti₁O₁.₂₂N₀.₅₂ on 4H-SiC", "family": "amorphous insulators on GaN and silicon carbide", "design": {"channel": "4H-SiC", "host": "Ti", "guest": null, "share": 0.1, "nitrogen": 0.3}, "what": "one periodic stack of amorphous Ti₁O₁.₂₂N₀.₅₂ and 4H-SiC(0001), with two interfaces", "formula": "Ti37C120H24N22O53Si120", "method": "Quenched from the melt with the learned potential PET-MAD, and partly relaxed in r²SCAN with the channel's inner planes held. The barriers use this stack's line-up, HSE06 edges for the channel, and dielectric-dependent PBE0 edges for the vibrating glass. The channel is two mirrored halves, whose backs are capped with hydrogen and face each other across a gap.", "check_against_measurements": {"summary": "Barriers for holes were compared with 18 photoemission values from three groups, mostly of simple oxides on GaN. A change of insulator within one group's values was 0.63 eV off, against 1.03 eV for predicting no change, but among the metal oxides alone it was hardly better than predicting no change. Barriers for electrons failed the same check (1.6 eV off, no better than no change), and oxynitrides, the interface's own dipole and the other properties are unchecked.", "properties": {"barrier for holes": {"bar": "missed, with an error in a change of 0.63 eV, where 0.5 was allowed and predicting no change gives 1.03", "least_change_taken_as_resolved": "0.65 eV"}}, "failed": {"barrier for electrons": "an error in a change of 1.63 eV, against a bar of 0.50 and 1.60 for predicting no change"}}, "known_limit": "Against 12 measured cases on GaN and SiC, ten of this method's conduction edges were within about 0.8 eV, as often high as low. MgO's was about 3 eV too low, and that of an oxide of Al and Ti 1.5 eV too high. So a change in the barrier for electrons between insulators was no better than predicting none.", "caveats": ["By our own rule, a cell is partly crystallised if its cations' strongest Bragg peak is over half a perfect crystal's. Glassy ones have 0.15 to 0.4 of it, and some lie between.", "The hybrid's gaps of these glasses can miss those of real films by about 2 eV either way. Silica's is 9.9 eV against a measured 8.9 (Afanas'ev and Stesmans, 2000), and MgO's barriers on GaN are 2.3 eV for holes and 0.1 for electrons, against a measured 1.2 and 2.8 (Supardan and colleagues, 2019)."], "quench_ps": 13.8, "partly_crystallised": false, "strongest_bragg_peak_of_the_cations": 0.304, "barriers_ev": {"electrons": -1.007, "holes": 0.955}, "r2scan_gap_at_one_k_point_ev": 1.534, "largest_force_left_ev_angstrom": 0.116, "structure_from_learned_potential": {"lattice_angstrom": [[9.228, 5.328, 0.0], [-9.228, 5.328, 0.0], [0.0, 0.0, 43.057]], "sites_fractional": [["Si", 0.9984, 0.5055, 0.6359], ["Si", 0.1622, 0.834, 0.6361], ["Si", 0.9961, 0.0016, 0.6363], ["Si", 0.1654, 0.3376, 0.6365], ["Si", 0.3301, 0.6684, 0.6369], ["Si", 0.33, 0.1669, 0.6358], ["Si", 0.496, 0.4999, 0.6373], ["Si", 0.6641, 0.8352, 0.6356], ["Si", 0.4993, 0.9979, 0.6379], ["Si", 0.665, 0.3377, 0.6379], ["Si", 0.83, 0.6682, 0.6364], ["Si", 0.8338, 0.1693, 0.6358], ["C", 0.1646, 0.67, 0.6213], ["C", 0.3324, 0.0001, 0.6228], ["C", 0.1642, 0.1687, 0.6218], ["C", 0.3326, 0.5017, 0.622], ["C", 0.4976, 0.8337, 0.6216], ["C", 0.4977, 0.334, 0.6224], ["C", 0.6627, 0.6662, 0.6221], ["C", 0.8314, 0.0018, 0.6209], ["C", 0.6647, 0.1692, 0.6234], ["C", 0.8304, 0.5015, 0.6219], ["C", 0.9969, 0.835, 0.6215], ["C", 0.9992, 0.3379, 0.6217], ["Si", 0.1663, 0.6673, 0.5779], ["Si", 0.3333, 0.9996, 0.5784], ["Si", 0.1662, 0.1671, 0.5781], ["Si", 0.3335, 0.5003, 0.5783], ["Si", 0.4994, 0.8334, 0.5781], ["Si", 0.4997, 0.3336, 0.5783], ["Si", 0.6656, 0.6662, 0.5782], ["Si", 0.8331, 0.0002, 0.5777], ["Si", 0.6661, 0.1672, 0.5787], ["Si", 0.8327, 0.5001, 0.5781], ["Si", 0.9993, 0.8334, 0.578], ["Si", 0.0001, 0.3343, 0.578], ["C", 0.1667, 0.5, 0.5635], ["C", 0.3333, 0.8333, 0.5635], ["C", 0.1667, 1.0, 0.5635], ["C", 0.3333, 0.3333, 0.5635], ["C", 0.5, 0.6667, 0.5635], ["C", 0.5, 0.1667, 0.5635], ["C", 0.6667, 0.5, 0.5635], ["C", 0.8333, 0.8333, 0.5635], ["C", 0.6667, 1.0, 0.5635], ["C", 0.8333, 0.3333, 0.5635], ["C", 0.0, 0.6667, 0.5635], ["C", 0.0, 0.1667, 0.5635], ["Si", 0.1667, 0.5, 0.5195], ["Si", 0.3333, 0.8333, 0.5195], ["Si", 0.1667, 1.0, 0.5195], ["Si", 0.3333, 0.3333, 0.5195], ["Si", 0.5, 0.6667, 0.5195], ["Si", 0.5, 0.1667, 0.5195], ["Si", 0.6667, 0.5, 0.5195], ["Si", 0.8333, 0.8333, 0.5195], ["Si", 0.6667, 1.0, 0.5195], ["Si", 0.8333, 0.3333, 0.5195], ["Si", 0.0, 0.6667, 0.5195], ["Si", 0.0, 0.1667, 0.5195], ["C", 0.1667, 0.6667, 0.5049], ["C", 0.3333, 0.0, 0.5049], ["C", 0.1667, 0.1667, 0.5049], ["C", 0.3333, 0.5, 0.5049], ["C", 0.5, 0.8333, 0.5049], ["C", 0.5, 0.3333, 0.5049], ["C", 0.6667, 0.6667, 0.5049], ["C", 0.8333, 0.0, 0.5049], ["C", 0.6667, 0.1667, 0.5049], ["C", 0.8333, 0.5, 0.5049], ["C", 0.0, 0.8333, 0.5049], ["C", 0.0, 0.3333, 0.5049], ["Si", 0.1667, 0.6667, 0.461], ["Si", 0.3333, 0.0, 0.461], ["Si", 0.1667, 0.1667, 0.461], ["Si", 0.3333, 0.5, 0.461], ["Si", 0.5, 0.8333, 0.461], ["Si", 0.5, 0.3333, 0.461], ["Si", 0.6667, 0.6667, 0.461], ["Si", 0.8333, 0.0, 0.461], ["Si", 0.6667, 0.1667, 0.461], ["Si", 0.8333, 0.5, 0.461], ["Si", 0.0, 0.8333, 0.461], ["Si", 0.0, 0.3333, 0.461], ["C", 1.0, 0.5, 0.4465], ["C", 0.1667, 0.8333, 0.4465], ["C", 0.0, 0.0, 0.4465], ["C", 0.1667, 0.3333, 0.4465], ["C", 0.3333, 0.6667, 0.4465], ["C", 0.3333, 0.1667, 0.4465], ["C", 0.5, 0.5, 0.4465], ["C", 0.6667, 0.8333, 0.4465], ["C", 0.5, 1.0, 0.4465], ["C", 0.6667, 0.3333, 0.4465], ["C", 0.8333, 0.6667, 0.4465], ["C", 0.8333, 0.1667, 0.4465], ["Si", 1.0, 0.5, 0.4026], ["Si", 0.1667, 0.8333, 0.4026], ["Si", 0.0, 0.0, 0.4026], ["Si", 0.1667, 0.3333, 0.4026], ["Si", 0.3333, 0.6667, 0.4026], ["Si", 0.3333, 0.1667, 0.4026], ["Si", 0.5, 0.5, 0.4026], ["Si", 0.6667, 0.8333, 0.4026], ["Si", 0.5, 1.0, 0.4026], ["Si", 0.6667, 0.3333, 0.4026], ["Si", 0.8333, 0.6667, 0.4026], ["Si", 0.8333, 0.1667, 0.4026], ["C", 0.1667, 0.6667, 0.3879], ["C", 0.3333, 0.0, 0.3879], ["C", 0.1667, 0.1667, 0.3879], ["C", 0.3333, 0.5, 0.3879], ["C", 0.5, 0.8333, 0.3879], ["C", 0.5, 0.3333, 0.3879], ["C", 0.6667, 0.6667, 0.3879], ["C", 0.8333, 0.0, 0.3879], ["C", 0.6667, 0.1667, 0.3879], ["C", 0.8333, 0.5, 0.3879], ["C", 0.0, 0.8333, 0.3879], ["C", 0.0, 0.3333, 0.3879], ["H", 0.1667, 0.6667, 0.3631], ["H", 0.3333, 0.0, 0.3631], ["H", 0.1667, 0.1667, 0.3631], ["H", 0.3333, 0.5, 0.3631], ["H", 0.5, 0.8333, 0.3631], ["H", 0.5, 0.3333, 0.3631], ["H", 0.6667, 0.6667, 0.3631], ["H", 0.8333, 0.0, 0.3631], ["H", 0.6667, 0.1667, 0.3631], ["H", 0.8333, 0.5, 0.3631], ["H", 0.0, 0.8333, 0.3631], ["H", 0.0, 0.3333, 0.3631], ["Si", 0.005, 0.5019, 0.9997], ["Si", 0.1693, 0.8323, 0.0002], ["Si", 0.0015, 0.0006, 0.9987], ["Si", 0.1697, 0.3347, 0.0014], ["Si", 0.338, 0.6678, 0.0005], ["Si", 0.331, 0.1645, 0.9985], ["Si", 0.5059, 0.4995, 0.9997], ["Si", 0.6727, 0.8341, 0.9988], ["Si", 0.5002, 0.9994, 0.9997], ["Si", 0.6727, 0.3336, 0.9989], ["Si", 0.8356, 0.6662, 0.9993], ["Si", 0.8387, 0.1714, 0.0001], ["C", 0.1697, 0.6662, 0.0151], ["C", 0.3343, 0.001, 0.0144], ["C", 0.1668, 0.1654, 0.0146], ["C", 0.3388, 0.5008, 0.0148], ["C", 0.5055, 0.835, 0.0142], ["C", 0.5027, 0.3305, 0.013], ["C", 0.6699, 0.6668, 0.0144], ["C", 0.8366, 0.0025, 0.0137], ["C", 0.6687, 0.1669, 0.0138], ["C", 0.8364, 0.5004, 0.0142], ["C", 0.0014, 0.8339, 0.0138], ["C", 0.0037, 0.3364, 0.0151], ["Si", 0.1669, 0.6664, 0.0586], ["Si", 0.3334, 0.0004, 0.0582], ["Si", 0.1664, 0.1658, 0.0584], ["Si", 0.3345, 0.5004, 0.0585], ["Si", 0.5012, 0.8337, 0.0581], ["Si", 0.5004, 0.3325, 0.0578], ["Si", 0.6671, 0.6668, 0.0583], ["Si", 0.834, 0.0004, 0.058], ["Si", 0.6668, 0.1668, 0.0581], ["Si", 0.8338, 0.5001, 0.0582], ["Si", 0.0001, 0.8336, 0.058], ["Si", 0.0006, 0.3341, 0.0587], ["C", 0.1667, 0.5, 0.073], ["C", 0.3333, 0.8333, 0.073], ["C", 0.1667, 1.0, 0.073], ["C", 0.3333, 0.3333, 0.073], ["C", 0.5, 0.6667, 0.073], ["C", 0.5, 0.1667, 0.073], ["C", 0.6667, 0.5, 0.073], ["C", 0.8333, 0.8333, 0.073], ["C", 0.6667, 1.0, 0.073], ["C", 0.8333, 0.3333, 0.073], ["C", 0.0, 0.6667, 0.073], ["C", 0.0, 0.1667, 0.073], ["Si", 0.1667, 0.5, 0.117], ["Si", 0.3333, 0.8333, 0.117], ["Si", 0.1667, 1.0, 0.117], ["Si", 0.3333, 0.3333, 0.117], ["Si", 0.5, 0.6667, 0.117], ["Si", 0.5, 0.1667, 0.117], ["Si", 0.6667, 0.5, 0.117], ["Si", 0.8333, 0.8333, 0.117], ["Si", 0.6667, 1.0, 0.117], ["Si", 0.8333, 0.3333, 0.117], ["Si", 0.0, 0.6667, 0.117], ["Si", 0.0, 0.1667, 0.117], ["C", 0.1667, 0.6667, 0.1316], ["C", 0.3333, 0.0, 0.1316], ["C", 0.1667, 0.1667, 0.1316], ["C", 0.3333, 0.5, 0.1316], ["C", 0.5, 0.8333, 0.1316], ["C", 0.5, 0.3333, 0.1316], ["C", 0.6667, 0.6667, 0.1316], ["C", 0.8333, 0.0, 0.1316], ["C", 0.6667, 0.1667, 0.1316], ["C", 0.8333, 0.5, 0.1316], ["C", 0.0, 0.8333, 0.1316], ["C", 0.0, 0.3333, 0.1316], ["Si", 0.1667, 0.6667, 0.1754], ["Si", 0.3333, 0.0, 0.1754], ["Si", 0.1667, 0.1667, 0.1754], ["Si", 0.3333, 0.5, 0.1754], ["Si", 0.5, 0.8333, 0.1754], ["Si", 0.5, 0.3333, 0.1754], ["Si", 0.6667, 0.6667, 0.1754], ["Si", 0.8333, 0.0, 0.1754], ["Si", 0.6667, 0.1667, 0.1754], ["Si", 0.8333, 0.5, 0.1754], ["Si", 0.0, 0.8333, 0.1754], ["Si", 0.0, 0.3333, 0.1754], ["C", 1.0, 0.5, 0.1899], ["C", 0.1667, 0.8333, 0.1899], ["C", 0.0, 0.0, 0.1899], ["C", 0.1667, 0.3333, 0.1899], ["C", 0.3333, 0.6667, 0.1899], ["C", 0.3333, 0.1667, 0.1899], ["C", 0.5, 0.5, 0.1899], ["C", 0.6667, 0.8333, 0.1899], ["C", 0.5, 1.0, 0.1899], ["C", 0.6667, 0.3333, 0.1899], ["C", 0.8333, 0.6667, 0.1899], ["C", 0.8333, 0.1667, 0.1899], ["Si", 1.0, 0.5, 0.2339], ["Si", 0.1667, 0.8333, 0.2339], ["Si", 0.0, 0.0, 0.2339], ["Si", 0.1667, 0.3333, 0.2339], ["Si", 0.3333, 0.6667, 0.2339], ["Si", 0.3333, 0.1667, 0.2339], ["Si", 0.5, 0.5, 0.2339], ["Si", 0.6667, 0.8333, 0.2339], ["Si", 0.5, 1.0, 0.2339], ["Si", 0.6667, 0.3333, 0.2339], ["Si", 0.8333, 0.6667, 0.2339], ["Si", 0.8333, 0.1667, 0.2339], ["C", 0.1667, 0.6667, 0.2486], ["C", 0.3333, 0.0, 0.2486], ["C", 0.1667, 0.1667, 0.2486], ["C", 0.3333, 0.5, 0.2486], ["C", 0.5, 0.8333, 0.2486], ["C", 0.5, 0.3333, 0.2486], ["C", 0.6667, 0.6667, 0.2486], ["C", 0.8333, 0.0, 0.2486], ["C", 0.6667, 0.1667, 0.2486], ["C", 0.8333, 0.5, 0.2486], ["C", 0.0, 0.8333, 0.2486], ["C", 0.0, 0.3333, 0.2486], ["H", 0.1667, 0.6667, 0.2734], ["H", 0.3333, 0.0, 0.2734], ["H", 0.1667, 0.1667, 0.2734], ["H", 0.3333, 0.5, 0.2734], ["H", 0.5, 0.8333, 0.2734], ["H", 0.5, 0.3333, 0.2734], ["H", 0.6667, 0.6667, 0.2734], ["H", 0.8333, 0.0, 0.2734], ["H", 0.6667, 0.1667, 0.2734], ["H", 0.8333, 0.5, 0.2734], ["H", 0.0, 0.8333, 0.2734], ["H", 0.0, 0.3333, 0.2734], ["O", 0.8494, 0.1713, 0.6734], ["N", 0.2899, 0.0078, 0.7327], ["O", 0.0819, 0.6104, 0.7287], ["O", 0.0015, 0.5248, 0.674], ["O", 0.4761, 0.3533, 0.8186], ["N", 0.419, 0.7365, 0.795], ["Ti", 0.1764, 0.0145, 0.7001], ["Ti", 0.6597, 0.4907, 0.9346], ["N", 0.3258, 0.4276, 0.785], ["O", 0.0316, 0.1325, 0.9009], ["O", 0.8643, 0.5973, 0.7897], ["N", 0.8351, 0.6636, 0.9587], ["Ti", 0.0211, 0.6802, 0.9337], ["O", 0.8217, 0.5475, 0.7311], ["N", 0.3436, 0.6694, 0.9606], ["N", 0.2331, 0.3065, 0.8505], ["O", 0.3572, 0.6001, 0.9031], ["Ti", 0.3364, 0.8267, 0.9408], ["O", 0.4494, 0.9404, 0.9022], ["Ti", 0.8291, 0.0804, 0.8845], ["O", 0.2894, 0.3457, 0.9113], ["O", 0.5488, 0.3258, 0.9037], ["O", 0.9492, 0.1, 0.8468], ["Ti", 0.3514, 0.5063, 0.9424], ["O", 0.8592, 0.495, 0.9105], ["Ti", 0.9325, 0.4845, 0.867], ["O", 0.4829, 0.9894, 0.962], ["Ti", 0.231, 0.6851, 0.8131], ["N", 0.6731, 0.8432, 0.6752], ["N", 0.1721, 0.8167, 0.9608], ["Ti", 0.1238, 0.119, 0.8644], ["O", 0.7655, 0.1896, 0.9051], ["O", 0.2214, 0.1181, 0.7849], ["O", 0.6892, 0.6796, 0.7252], ["N", 0.2565, 0.5675, 0.8475], ["O", 0.5265, 0.5318, 0.8591], ["O", 0.7047, 0.0563, 0.8498], ["O", 0.6195, 0.6491, 0.781], ["O", 0.9942, 0.299, 0.7304], ["Ti", 0.9432, 0.5088, 0.7643], ["Ti", 0.3955, 0.2828, 0.7813], ["Ti", 0.4533, 0.1178, 0.8951], ["O", 0.0069, 0.8415, 0.7252], ["O", 0.8494, 0.2002, 0.9626], ["Ti", 0.1402, 0.9403, 0.7662], ["O", 0.6376, 0.1067, 0.7291], ["Ti", 0.1387, 0.3753, 0.7668], ["O", 0.0003, 0.0017, 0.9596], ["O", 0.6632, 0.3592, 0.676], ["O", 0.8024, 0.7507, 0.8411], ["N", 0.5147, 0.4965, 0.9592], ["Ti", 0.4884, 0.1566, 0.7348], ["Ti", 0.5679, 0.3719, 0.8586], ["N", 0.1604, 0.3413, 0.6766], ["Ti", 0.3554, 0.7513, 0.8757], ["Ti", 0.2045, 0.4309, 0.8823], ["O", 0.0892, 0.9444, 0.8432], ["Ti", 0.6517, 0.4901, 0.7037], ["O", 0.502, 0.1689, 0.8568], ["O", 0.2548, 0.0599, 0.8912], ["O", 0.3087, 0.1598, 0.9603], ["N", 0.3587, 0.8592, 0.8399], ["N", 0.1101, 0.5178, 0.7838], ["Ti", 0.1262, 0.8458, 0.8797], ["O", 0.5025, 0.7942, 0.733], ["Ti", 0.1733, 0.5246, 0.6996], ["O", 0.9726, 0.2008, 0.7845], ["Ti", 0.3675, 0.4712, 0.8285], ["N", 0.3063, 0.6538, 0.6755], ["Ti", 0.9904, 0.6748, 0.7014], ["O", 0.7523, 0.4549, 0.8534], ["N", 0.826, 0.6686, 0.6765], ["O", 0.8127, 0.3216, 0.767], ["O", 0.545, 0.7849, 0.856], ["O", 0.4989, 0.1817, 0.7747], ["Ti", 0.9677, 0.7667, 0.8216], ["N", 0.9928, 0.002, 0.6764], ["O", 0.6974, 0.0467, 0.7913], ["O", 0.0301, 0.4043, 0.895], ["O", 0.9974, 0.5011, 0.9611], ["N", 0.9873, 0.8119, 0.9076], ["Ti", 0.995, 0.1778, 0.6987], ["N", 0.0369, 0.6691, 0.8471], ["Ti", 0.602, 0.9334, 0.7056], ["Ti", 0.4546, 0.6421, 0.762], ["O", 0.9128, 0.3455, 0.8376], ["O", 0.9356, 0.8602, 0.781], ["O", 0.1513, 0.8107, 0.7912], ["O", 0.7019, 0.8354, 0.9613], ["O", 0.6911, 0.6428, 0.9084], ["Ti", 0.1734, 0.1896, 0.9382], ["N", 0.188, 0.7312, 0.9035], ["O", 0.4913, 0.484, 0.6762], ["O", 0.6933, 0.3449, 0.9597], ["O", 0.1442, 0.8362, 0.6747], ["N", 0.4858, 0.3448, 0.7302], ["Ti", 0.817, 0.8398, 0.6981], ["O", 0.5057, 0.9862, 0.6757], ["N", 0.1793, 0.3379, 0.9616], ["O", 0.1635, 0.1738, 0.7216], ["N", 0.2955, 0.4883, 0.7307], ["Ti", 0.8593, 0.1719, 0.821], ["Ti", 0.8365, 0.8224, 0.9347], ["Ti", 0.6722, 0.7214, 0.8699], ["O", 0.8117, 0.0043, 0.7248], ["Ti", 0.8026, 0.1482, 0.7556], ["O", 0.3184, 0.1585, 0.6741], ["Ti", 0.7884, 0.6893, 0.7634], ["Ti", 0.3244, 0.357, 0.7072], ["O", 0.7611, 0.8978, 0.8978], ["Ti", 0.852, 0.3322, 0.9346], ["Ti", 0.5371, 0.9015, 0.8235]]}, "structure_after_r2scan": {"lattice_angstrom": [[9.228, 5.328, 0.0], [-9.228, 5.328, 0.0], [0.0, 0.0, 43.057]], "sites_fractional": [["Si", 0.9987, 0.5045, 0.6356], ["Si", 0.1627, 0.8333, 0.6358], ["Si", 0.9965, 0.0008, 0.6363], ["Si", 0.1656, 0.3369, 0.6364], ["Si", 0.3303, 0.6676, 0.637], ["Si", 0.3308, 0.1664, 0.6357], ["Si", 0.4965, 0.499, 0.6372], ["Si", 0.6645, 0.8346, 0.6357], ["Si", 0.4995, 0.9976, 0.6377], ["Si", 0.6653, 0.3367, 0.6377], ["Si", 0.8305, 0.6675, 0.6366], ["Si", 0.8339, 0.1686, 0.6359], ["C", 0.1651, 0.6693, 0.6213], ["C", 0.3327, 0.9996, 0.6228], ["C", 0.1648, 0.1682, 0.622], ["C", 0.3331, 0.5014, 0.6222], ["C", 0.4979, 0.8333, 0.6218], ["C", 0.4981, 0.3334, 0.6224], ["C", 0.6632, 0.6656, 0.6224], ["C", 0.8316, 0.0014, 0.6211], ["C", 0.665, 0.1686, 0.6236], ["C", 0.8307, 0.5008, 0.622], ["C", 0.9973, 0.8342, 0.6216], ["C", 0.9992, 0.337, 0.6218], ["Si", 0.1665, 0.6673, 0.5779], ["Si", 0.3333, 0.9995, 0.5783], ["Si", 0.1661, 0.1669, 0.5781], ["Si", 0.3336, 0.5002, 0.5783], ["Si", 0.4995, 0.8331, 0.5781], ["Si", 0.4997, 0.3334, 0.5783], ["Si", 0.6657, 0.6661, 0.5782], ["Si", 0.8332, 0.0001, 0.5778], ["Si", 0.6663, 0.1671, 0.5787], ["Si", 0.8327, 0.5, 0.5781], ["Si", 0.9992, 0.8333, 0.578], ["Si", 0.0, 0.3341, 0.578], ["C", 0.1667, 0.5, 0.5635], ["C", 0.3333, 0.8333, 0.5635], ["C", 0.1667, 1.0, 0.5635], ["C", 0.3333, 0.3333, 0.5635], ["C", 0.5, 0.6667, 0.5635], ["C", 0.5, 0.1667, 0.5635], ["C", 0.6667, 0.5, 0.5635], ["C", 0.8333, 0.8333, 0.5635], ["C", 0.6667, 1.0, 0.5635], ["C", 0.8333, 0.3333, 0.5635], ["C", 0.0, 0.6667, 0.5635], ["C", 0.0, 0.1667, 0.5635], ["Si", 0.1667, 0.5, 0.5195], ["Si", 0.3333, 0.8333, 0.5195], ["Si", 0.1667, 1.0, 0.5195], ["Si", 0.3333, 0.3333, 0.5195], ["Si", 0.5, 0.6667, 0.5195], ["Si", 0.5, 0.1667, 0.5195], ["Si", 0.6667, 0.5, 0.5195], ["Si", 0.8333, 0.8333, 0.5195], ["Si", 0.6667, 1.0, 0.5195], ["Si", 0.8333, 0.3333, 0.5195], ["Si", 0.0, 0.6667, 0.5195], ["Si", 0.0, 0.1667, 0.5195], ["C", 0.1667, 0.6667, 0.5049], ["C", 0.3333, 0.0, 0.5049], ["C", 0.1667, 0.1667, 0.5049], ["C", 0.3333, 0.5, 0.5049], ["C", 0.5, 0.8333, 0.5049], ["C", 0.5, 0.3333, 0.5049], ["C", 0.6667, 0.6667, 0.5049], ["C", 0.8333, 0.0, 0.5049], ["C", 0.6667, 0.1667, 0.5049], ["C", 0.8333, 0.5, 0.5049], ["C", 0.0, 0.8333, 0.5049], ["C", 0.0, 0.3333, 0.5049], ["Si", 0.1667, 0.6667, 0.461], ["Si", 0.3333, 0.0, 0.461], ["Si", 0.1667, 0.1667, 0.461], ["Si", 0.3333, 0.5, 0.461], ["Si", 0.5, 0.8333, 0.461], ["Si", 0.5, 0.3333, 0.461], ["Si", 0.6667, 0.6667, 0.461], ["Si", 0.8333, 0.0, 0.461], ["Si", 0.6667, 0.1667, 0.461], ["Si", 0.8333, 0.5, 0.461], ["Si", 0.0, 0.8333, 0.461], ["Si", 0.0, 0.3333, 0.461], ["C", 1.0, 0.5, 0.4465], ["C", 0.1667, 0.8333, 0.4465], ["C", 0.0, 0.0, 0.4465], ["C", 0.1667, 0.3333, 0.4465], ["C", 0.3333, 0.6667, 0.4465], ["C", 0.3333, 0.1667, 0.4465], ["C", 0.5, 0.5, 0.4465], ["C", 0.6667, 0.8333, 0.4465], ["C", 0.5, 1.0, 0.4465], ["C", 0.6667, 0.3333, 0.4465], ["C", 0.8333, 0.6667, 0.4465], ["C", 0.8333, 0.1667, 0.4465], ["Si", 1.0, 0.5, 0.4026], ["Si", 0.1667, 0.8333, 0.4026], ["Si", 0.0, 0.0, 0.4026], ["Si", 0.1667, 0.3333, 0.4026], ["Si", 0.3333, 0.6667, 0.4026], ["Si", 0.3333, 0.1667, 0.4026], ["Si", 0.5, 0.5, 0.4026], ["Si", 0.6667, 0.8333, 0.4026], ["Si", 0.5, 1.0, 0.4026], ["Si", 0.6667, 0.3333, 0.4026], ["Si", 0.8333, 0.6667, 0.4026], ["Si", 0.8333, 0.1667, 0.4026], ["C", 0.1667, 0.6667, 0.3879], ["C", 0.3333, 0.0, 0.3879], ["C", 0.1667, 0.1667, 0.3879], ["C", 0.3333, 0.5, 0.3879], ["C", 0.5, 0.8333, 0.3879], ["C", 0.5, 0.3333, 0.3879], ["C", 0.6667, 0.6667, 0.3879], ["C", 0.8333, 0.0, 0.3879], ["C", 0.6667, 0.1667, 0.3879], ["C", 0.8333, 0.5, 0.3879], ["C", 0.0, 0.8333, 0.3879], ["C", 0.0, 0.3333, 0.3879], ["H", 0.1667, 0.6667, 0.3631], ["H", 0.3333, 0.0, 0.3631], ["H", 0.1667, 0.1667, 0.3631], ["H", 0.3333, 0.5, 0.3631], ["H", 0.5, 0.8333, 0.3631], ["H", 0.5, 0.3333, 0.3631], ["H", 0.6667, 0.6667, 0.3631], ["H", 0.8333, 0.0, 0.3631], ["H", 0.6667, 0.1667, 0.3631], ["H", 0.8333, 0.5, 0.3631], ["H", 0.0, 0.8333, 0.3631], ["H", 0.0, 0.3333, 0.3631], ["Si", 0.003, 0.4997, 0.0001], ["Si", 0.168, 0.8301, 0.0005], ["Si", 0.0001, 0.999, 0.999], ["Si", 0.1679, 0.3324, 0.0014], ["Si", 0.3364, 0.6663, 0.0007], ["Si", 0.3299, 0.163, 0.9988], ["Si", 0.5047, 0.4982, 0.9999], ["Si", 0.6717, 0.8329, 0.9991], ["Si", 0.4984, 0.9973, 0.9998], ["Si", 0.6708, 0.3317, 0.9994], ["Si", 0.8343, 0.6647, 0.9995], ["Si", 0.8366, 0.1692, 0.0006], ["C", 0.1682, 0.6643, 0.0153], ["C", 0.3331, 0.9996, 0.0144], ["C", 0.1659, 0.164, 0.0147], ["C", 0.3373, 0.4992, 0.0148], ["C", 0.5045, 0.8337, 0.0142], ["C", 0.5014, 0.3292, 0.0132], ["C", 0.6688, 0.6656, 0.0145], ["C", 0.8355, 0.0012, 0.014], ["C", 0.6667, 0.1648, 0.0139], ["C", 0.8351, 0.4989, 0.0143], ["C", 0.0004, 0.8326, 0.0138], ["C", 0.0024, 0.3345, 0.0152], ["Si", 0.1667, 0.6659, 0.0586], ["Si", 0.333, 0.0001, 0.0582], ["Si", 0.1661, 0.1655, 0.0584], ["Si", 0.3343, 0.5001, 0.0586], ["Si", 0.5011, 0.8335, 0.0582], ["Si", 0.5002, 0.3322, 0.0579], ["Si", 0.6669, 0.6664, 0.0583], ["Si", 0.8337, 0.0002, 0.0581], ["Si", 0.6663, 0.1662, 0.0582], ["Si", 0.8335, 0.4999, 0.0583], ["Si", 0.9999, 0.8333, 0.0581], ["Si", 0.0005, 0.3338, 0.0587], ["C", 0.1667, 0.5, 0.073], ["C", 0.3333, 0.8333, 0.073], ["C", 0.1667, 1.0, 0.073], ["C", 0.3333, 0.3333, 0.073], ["C", 0.5, 0.6667, 0.073], ["C", 0.5, 0.1667, 0.073], ["C", 0.6667, 0.5, 0.073], ["C", 0.8333, 0.8333, 0.073], ["C", 0.6667, 1.0, 0.073], ["C", 0.8333, 0.3333, 0.073], ["C", 0.0, 0.6667, 0.073], ["C", 0.0, 0.1667, 0.073], ["Si", 0.1667, 0.5, 0.117], ["Si", 0.3333, 0.8333, 0.117], ["Si", 0.1667, 1.0, 0.117], ["Si", 0.3333, 0.3333, 0.117], ["Si", 0.5, 0.6667, 0.117], ["Si", 0.5, 0.1667, 0.117], ["Si", 0.6667, 0.5, 0.117], ["Si", 0.8333, 0.8333, 0.117], ["Si", 0.6667, 1.0, 0.117], ["Si", 0.8333, 0.3333, 0.117], ["Si", 0.0, 0.6667, 0.117], ["Si", 0.0, 0.1667, 0.117], ["C", 0.1667, 0.6667, 0.1316], ["C", 0.3333, 0.0, 0.1316], ["C", 0.1667, 0.1667, 0.1316], ["C", 0.3333, 0.5, 0.1316], ["C", 0.5, 0.8333, 0.1316], ["C", 0.5, 0.3333, 0.1316], ["C", 0.6667, 0.6667, 0.1316], ["C", 0.8333, 0.0, 0.1316], ["C", 0.6667, 0.1667, 0.1316], ["C", 0.8333, 0.5, 0.1316], ["C", 0.0, 0.8333, 0.1316], ["C", 0.0, 0.3333, 0.1316], ["Si", 0.1667, 0.6667, 0.1754], ["Si", 0.3333, 0.0, 0.1754], ["Si", 0.1667, 0.1667, 0.1754], ["Si", 0.3333, 0.5, 0.1754], ["Si", 0.5, 0.8333, 0.1754], ["Si", 0.5, 0.3333, 0.1754], ["Si", 0.6667, 0.6667, 0.1754], ["Si", 0.8333, 0.0, 0.1754], ["Si", 0.6667, 0.1667, 0.1754], ["Si", 0.8333, 0.5, 0.1754], ["Si", 0.0, 0.8333, 0.1754], ["Si", 0.0, 0.3333, 0.1754], ["C", 1.0, 0.5, 0.1899], ["C", 0.1667, 0.8333, 0.1899], ["C", 0.0, 0.0, 0.1899], ["C", 0.1667, 0.3333, 0.1899], ["C", 0.3333, 0.6667, 0.1899], ["C", 0.3333, 0.1667, 0.1899], ["C", 0.5, 0.5, 0.1899], ["C", 0.6667, 0.8333, 0.1899], ["C", 0.5, 1.0, 0.1899], ["C", 0.6667, 0.3333, 0.1899], ["C", 0.8333, 0.6667, 0.1899], ["C", 0.8333, 0.1667, 0.1899], ["Si", 1.0, 0.5, 0.2339], ["Si", 0.1667, 0.8333, 0.2339], ["Si", 0.0, 0.0, 0.2339], ["Si", 0.1667, 0.3333, 0.2339], ["Si", 0.3333, 0.6667, 0.2339], ["Si", 0.3333, 0.1667, 0.2339], ["Si", 0.5, 0.5, 0.2339], ["Si", 0.6667, 0.8333, 0.2339], ["Si", 0.5, 1.0, 0.2339], ["Si", 0.6667, 0.3333, 0.2339], ["Si", 0.8333, 0.6667, 0.2339], ["Si", 0.8333, 0.1667, 0.2339], ["C", 0.1667, 0.6667, 0.2486], ["C", 0.3333, 0.0, 0.2486], ["C", 0.1667, 0.1667, 0.2486], ["C", 0.3333, 0.5, 0.2486], ["C", 0.5, 0.8333, 0.2486], ["C", 0.5, 0.3333, 0.2486], ["C", 0.6667, 0.6667, 0.2486], ["C", 0.8333, 0.0, 0.2486], ["C", 0.6667, 0.1667, 0.2486], ["C", 0.8333, 0.5, 0.2486], ["C", 0.0, 0.8333, 0.2486], ["C", 0.0, 0.3333, 0.2486], ["H", 0.1667, 0.6667, 0.2734], ["H", 0.3333, 0.0, 0.2734], ["H", 0.1667, 0.1667, 0.2734], ["H", 0.3333, 0.5, 0.2734], ["H", 0.5, 0.8333, 0.2734], ["H", 0.5, 0.3333, 0.2734], ["H", 0.6667, 0.6667, 0.2734], ["H", 0.8333, 0.0, 0.2734], ["H", 0.6667, 0.1667, 0.2734], ["H", 0.8333, 0.5, 0.2734], ["H", 0.0, 0.8333, 0.2734], ["H", 0.0, 0.3333, 0.2734], ["O", 0.8498, 0.169, 0.6737], ["N", 0.2919, 0.0073, 0.7328], ["O", 0.0802, 0.6067, 0.7286], ["O", 0.0045, 0.5237, 0.674], ["O", 0.4692, 0.3442, 0.8186], ["N", 0.4162, 0.7327, 0.794], ["Ti", 0.1779, 0.0136, 0.6998], ["Ti", 0.6571, 0.4882, 0.9347], ["N", 0.3218, 0.4186, 0.7849], ["O", 0.0277, 0.1261, 0.9011], ["O", 0.861, 0.5897, 0.7903], ["N", 0.8329, 0.6605, 0.9586], ["Ti", 0.019, 0.676, 0.9339], ["O", 0.8201, 0.5449, 0.7314], ["N", 0.3416, 0.667, 0.9608], ["N", 0.2291, 0.3027, 0.8508], ["O", 0.3567, 0.5993, 0.9031], ["Ti", 0.3339, 0.8232, 0.9406], ["O", 0.4432, 0.936, 0.9017], ["Ti", 0.8245, 0.0743, 0.8843], ["O", 0.2859, 0.3434, 0.9115], ["O", 0.5444, 0.3227, 0.9039], ["O", 0.9441, 0.0927, 0.847], ["Ti", 0.3481, 0.5037, 0.9424], ["O", 0.8553, 0.4903, 0.9113], ["Ti", 0.928, 0.4781, 0.8673], ["O", 0.4783, 0.9841, 0.9622], ["Ti", 0.2316, 0.6794, 0.8117], ["N", 0.6741, 0.8408, 0.6755], ["N", 0.1697, 0.8109, 0.961], ["Ti", 0.1188, 0.1137, 0.8642], ["O", 0.7682, 0.1892, 0.9053], ["O", 0.2171, 0.1089, 0.785], ["O", 0.6889, 0.6788, 0.7259], ["N", 0.2552, 0.566, 0.847], ["O", 0.5226, 0.5255, 0.859], ["O", 0.7, 0.05, 0.8501], ["O", 0.6126, 0.6397, 0.7821], ["O", 0.9919, 0.2879, 0.7312], ["Ti", 0.9376, 0.5042, 0.7637], ["Ti", 0.3912, 0.2731, 0.7809], ["Ti", 0.4468, 0.1143, 0.8959], ["O", 0.0136, 0.8422, 0.7247], ["O", 0.8449, 0.1963, 0.9631], ["Ti", 0.1384, 0.9323, 0.7656], ["O", 0.6379, 0.1011, 0.7295], ["Ti", 0.1357, 0.3706, 0.7672], ["O", 0.9984, 0.9993, 0.9599], ["O", 0.6643, 0.3577, 0.6761], ["O", 0.8001, 0.7458, 0.8414], ["N", 0.5119, 0.4941, 0.9593], ["Ti", 0.4906, 0.1564, 0.7342], ["Ti", 0.5626, 0.365, 0.8585], ["N", 0.1608, 0.3413, 0.6768], ["Ti", 0.3558, 0.7484, 0.8747], ["Ti", 0.2038, 0.4304, 0.8821], ["O", 0.0869, 0.939, 0.8435], ["Ti", 0.6535, 0.4892, 0.703], ["O", 0.4944, 0.1611, 0.8576], ["O", 0.2494, 0.0563, 0.8924], ["O", 0.3064, 0.1571, 0.9606], ["N", 0.3588, 0.857, 0.8392], ["N", 0.1052, 0.5118, 0.784], ["Ti", 0.1225, 0.8407, 0.8801], ["O", 0.5035, 0.7903, 0.7326], ["Ti", 0.1764, 0.5273, 0.6993], ["O", 0.973, 0.198, 0.7855], ["Ti", 0.3637, 0.4626, 0.8278], ["N", 0.3101, 0.6563, 0.676], ["Ti", 0.9928, 0.6748, 0.7008], ["O", 0.7467, 0.4475, 0.8542], ["N", 0.8268, 0.6675, 0.677], ["O", 0.8116, 0.3166, 0.7665], ["O", 0.5412, 0.7793, 0.8552], ["O", 0.5006, 0.1795, 0.7743], ["Ti", 0.9667, 0.7625, 0.8216], ["N", 0.9934, 0.9999, 0.6768], ["O", 0.6979, 0.0419, 0.7913], ["O", 0.0317, 0.4055, 0.8949], ["O", 0.9949, 0.4976, 0.9614], ["N", 0.9842, 0.8087, 0.9082], ["Ti", 0.9974, 0.1751, 0.698], ["N", 0.0292, 0.6635, 0.848], ["Ti", 0.6003, 0.9308, 0.7047], ["Ti", 0.4556, 0.6389, 0.7607], ["O", 0.9092, 0.3389, 0.8381], ["O", 0.9304, 0.851, 0.7804], ["O", 0.1481, 0.8035, 0.7915], ["O", 0.7006, 0.8335, 0.9616], ["O", 0.6869, 0.6379, 0.9085], ["Ti", 0.1713, 0.1856, 0.9381], ["N", 0.1826, 0.7258, 0.9038], ["O", 0.4929, 0.4847, 0.6764], ["O", 0.6896, 0.3416, 0.9601], ["O", 0.146, 0.8342, 0.6747], ["N", 0.4857, 0.3433, 0.7301], ["Ti", 0.8172, 0.8401, 0.6989], ["O", 0.5045, 0.9848, 0.6757], ["N", 0.1775, 0.3347, 0.9616], ["O", 0.1658, 0.1729, 0.721], ["N", 0.2936, 0.4839, 0.7308], ["Ti", 0.8553, 0.1662, 0.8209], ["Ti", 0.8336, 0.8198, 0.935], ["Ti", 0.6682, 0.7148, 0.8697], ["O", 0.8117, 0.9984, 0.7251], ["Ti", 0.8037, 0.143, 0.755], ["O", 0.3202, 0.1578, 0.6742], ["Ti", 0.781, 0.6795, 0.7641], ["Ti", 0.3251, 0.3556, 0.7068], ["O", 0.7564, 0.8917, 0.8978], ["Ti", 0.8472, 0.3289, 0.9356], ["Ti", 0.5357, 0.8975, 0.8226]]}, "definitions": "The barrier for holes is the channel's valence edge less the insulator's, and that for electrons is the insulator's conduction edge less the channel's. By our own rule, the glass's valence edge passes over one filled level for every 20 anions, which in oxides usually puts it 0.2 to 0.7 eV under the highest, and with nitrogen can put it further. Its conduction edge passes over up to as many empty levels that are spread over fewer than ten atoms.", "run_times": ["r²SCAN and HSE06 on the channel's crystal (8 atoms): 8 s on 16 vCPUs (Intel Xeon).", "melt, quench and vibrations of the glass with PET-MAD, 6 runs (107 atoms): 1,959 to 2,448 s each on 4 vCPUs (AMD EPYC).", "r²SCAN relaxation of the glass in the DFT code, 6 runs (107 atoms): 174 to 356 s each on 16 vCPUs (AMD EPYC).", "levels of the glass in the DFT code, once with HSE06 and twice with dielectric-dependent PBE0, 6 runs (107 atoms): 289 to 565 s each on 16 vCPUs (AMD EPYC).", "melt and quench of the insulator on the channel with PET-MAD, 10 runs (280 atoms): 668 to 1,707 s each on 16 vCPUs (AMD EPYC, Intel Xeon).", "r²SCAN relaxation of the stack in the DFT code, 10 runs (376 atoms): 231 to 382 s each on 16 vCPUs (AMD EPYC, Intel Xeon)."]}